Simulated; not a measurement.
{"formula": "CaCo2Ga3", "space_group": "Cmcm", "property": "shifts of the vibrations at Γ with pressure", "method": {"name": "harmonic modes at Γ, from force constants by displacements in r²SCAN, in cells with 2% less and more volume, with the shape and atoms relaxed, in the same magnetic order", "program": "The DFT code, with our own scripts for the modes and their slopes", "known_error": "In our only test on a metal, Sb, the slope was nearly twice the measured one, while in 14 insulators without moments, half of 62 measured slopes, all under 10 cm⁻¹ per GPa, were met within 0.4."}, "notes": ["A Grüneisen parameter is −d ln ν/d ln V, and a slope is that times the frequency over the bulk modulus, both at zero pressure and 0 K.", "In our tests, two codes' Grüneisen parameters differed by up to 0.15 for lines above 170 cm⁻¹, and mostly by up to 0.4 for those from 90 to 150, and none under 90 was compared. For a line near 90 cm⁻¹ that pressure softens fast, they were −5.9 and −4.4.", "In our tests on 20 non-magnetic metals in r²SCAN, 1.5 times the k-points along each axis changed the highest line's Grüneisen parameter by 3% or less in 18, and by 10 and 14% in the other two.", "The k-points can move a metal's low modes far: in our tests a denser mesh raised one by half in one metal, and made a large imaginary one real in another.", "The remaining notes are on the crystal's structure and ground state.", "r²SCAN puts the magnetic metals Cr, Fe and Co too low in energy beside many of their compounds, so one that has been made can seem unstable, most of all where that element is among its competing phases.", "r²SCAN can give a metal moments that are too large, or that the real one lacks, and can choose the wrong order."], "caution": "Some of these results are doubtful; see the notes after them.", "values": {"highest_mode_slope_cm-1_per_GPa": 5.9, "highest_mode_gruneisen_parameter": 1.81, "least_gruneisen_parameter_of_modes_from_50_cm-1": 0.3, "modes": [{"frequency_cm-1": 88, "symmetry": "B3u", "allowed_in": "infrared", "gruneisen_parameter": 2.7, "slope_cm-1_per_GPa": 2.6, "kinetic_energy_and_motion": "Ga 58%, Co 24%, Ca 18%"}, {"frequency_cm-1": 90, "symmetry": "B2u", "allowed_in": "infrared", "gruneisen_parameter": 3.3, "slope_cm-1_per_GPa": 3.3, "kinetic_energy_and_motion": "Ca 64%, Ga 22%"}, {"frequency_cm-1": 92, "symmetry": "B2u", "allowed_in": "infrared", "gruneisen_parameter": 0.3, "slope_cm-1_per_GPa": 0.3, "kinetic_energy_and_motion": "Ga 99%"}, {"frequency_cm-1": 94, "symmetry": "B1g", "allowed_in": "Raman", "gruneisen_parameter": 9.7, "slope_cm-1_per_GPa": 10.0, "kinetic_energy_and_motion": "Co 51%, Ga 49%"}, {"frequency_cm-1": 116, "symmetry": "Ag", "allowed_in": "Raman", "gruneisen_parameter": 0.5, "slope_cm-1_per_GPa": 0.7, "kinetic_energy_and_motion": "Ga 80%"}, {"frequency_cm-1": 118, "symmetry": "B1u", "allowed_in": "infrared", "gruneisen_parameter": 0.8, "slope_cm-1_per_GPa": 1.1, "kinetic_energy_and_motion": "Ga 92%"}, {"frequency_cm-1": 122, "symmetry": "B1g", "allowed_in": "Raman", "gruneisen_parameter": 2.3, "slope_cm-1_per_GPa": 3.1, "kinetic_energy_and_motion": "Ga 76%, Ca 17%"}, {"frequency_cm-1": 133, "symmetry": "Au", "allowed_in": "neither Raman nor infrared", "gruneisen_parameter": 1.4, "slope_cm-1_per_GPa": 2.1, "kinetic_energy_and_motion": "Ga 92%"}, {"frequency_cm-1": 134, "symmetry": "Ag", "allowed_in": "Raman", "gruneisen_parameter": 1.2, "slope_cm-1_per_GPa": 1.7, "kinetic_energy_and_motion": "Ga 85%"}, {"frequency_cm-1": 152, "symmetry": "B2g", "allowed_in": "Raman", "gruneisen_parameter": 1.5, "slope_cm-1_per_GPa": 2.6, "kinetic_energy_and_motion": "Co 94%"}, {"frequency_cm-1": 152, "symmetry": "B3g", "allowed_in": "Raman", "gruneisen_parameter": 1.2, "slope_cm-1_per_GPa": 1.9, "kinetic_energy_and_motion": "Ga 48%, Ca 44%"}, {"frequency_cm-1": 153, "symmetry": "Ag", "allowed_in": "Raman", "gruneisen_parameter": 1.3, "slope_cm-1_per_GPa": 2.1, "kinetic_energy_and_motion": "Ca 66%, Co 26%"}, {"frequency_cm-1": 161, "symmetry": "B1u", "allowed_in": "infrared", "gruneisen_parameter": 1.8, "slope_cm-1_per_GPa": 3.2, "kinetic_energy_and_motion": "Ca 66%, Co 29%"}, {"frequency_cm-1": 164, "symmetry": "B2u", "allowed_in": "infrared", "gruneisen_parameter": 1.6, "slope_cm-1_per_GPa": 2.8, "kinetic_energy_and_motion": "Ga 68%, Ca 24%"}, {"frequency_cm-1": 164, "symmetry": "B1g", "allowed_in": "Raman", "gruneisen_parameter": 1.8, "slope_cm-1_per_GPa": 3.2, "kinetic_energy_and_motion": "Ca 42%, Ga 38%, Co 21%"}, {"frequency_cm-1": 172, "symmetry": "B2g", "allowed_in": "Raman", "gruneisen_parameter": 0.6, "slope_cm-1_per_GPa": 1.1, "kinetic_energy_and_motion": "Ga 76%, Co 24%"}, {"frequency_cm-1": 175, "symmetry": "B1g", "allowed_in": "Raman", "gruneisen_parameter": 2.12, "slope_cm-1_per_GPa": 4.1, "kinetic_energy_and_motion": "Ga 47%, Ca 41%"}, {"frequency_cm-1": 178, "symmetry": "B3g", "allowed_in": "Raman", "gruneisen_parameter": 1.22, "slope_cm-1_per_GPa": 2.4, "kinetic_energy_and_motion": "Co 53%, Ga 32%"}, {"frequency_cm-1": 179, "symmetry": "Ag", "allowed_in": "Raman", "gruneisen_parameter": 1.78, "slope_cm-1_per_GPa": 3.5, "kinetic_energy_and_motion": "Ga 49%, Co 30%, Ca 22%"}, {"frequency_cm-1": 181, "symmetry": "Au", "allowed_in": "neither Raman nor infrared", "gruneisen_parameter": 1.96, "slope_cm-1_per_GPa": 3.9, "kinetic_energy_and_motion": "Co 92%"}, {"frequency_cm-1": 187, "symmetry": "B1u", "allowed_in": "infrared", "gruneisen_parameter": 1.65, "slope_cm-1_per_GPa": 3.4, "kinetic_energy_and_motion": "Co 42%, Ga 41%, Ca 16%"}, {"frequency_cm-1": 188, "symmetry": "B3u", "allowed_in": "infrared", "gruneisen_parameter": 1.92, "slope_cm-1_per_GPa": 3.9, "kinetic_energy_and_motion": "Ca 70%, Ga 30%"}, {"frequency_cm-1": 211, "symmetry": "B2u", "allowed_in": "infrared", "gruneisen_parameter": 2.44, "slope_cm-1_per_GPa": 5.6, "kinetic_energy_and_motion": "Co 95%"}, {"frequency_cm-1": 218, "symmetry": "B3g", "allowed_in": "Raman", "gruneisen_parameter": 1.57, "slope_cm-1_per_GPa": 3.8, "kinetic_energy_and_motion": "Ga 55%, Ca 41%"}, {"frequency_cm-1": 224, "symmetry": "B3u", "allowed_in": "infrared", "gruneisen_parameter": 1.75, "slope_cm-1_per_GPa": 4.3, "kinetic_energy_and_motion": "Ga 76%, Co 23%"}, {"frequency_cm-1": 226, "symmetry": "B3g", "allowed_in": "Raman", "gruneisen_parameter": 1.91, "slope_cm-1_per_GPa": 4.7, "kinetic_energy_and_motion": "Ga 64%, Co 36%"}, {"frequency_cm-1": 231, "symmetry": "B1g", "allowed_in": "Raman", "gruneisen_parameter": 1.62, "slope_cm-1_per_GPa": 4.1, "kinetic_energy_and_motion": "Co 62%, Ga 38%"}, {"frequency_cm-1": 233, "symmetry": "B1u", "allowed_in": "infrared", "gruneisen_parameter": 1.55, "slope_cm-1_per_GPa": 4.0, "kinetic_energy_and_motion": "Co 95%"}, {"frequency_cm-1": 237, "symmetry": "Ag", "allowed_in": "Raman", "gruneisen_parameter": 1.78, "slope_cm-1_per_GPa": 4.6, "kinetic_energy_and_motion": "Ga 79%, Co 21%"}, {"frequency_cm-1": 261, "symmetry": "B3u", "allowed_in": "infrared", "gruneisen_parameter": 1.84, "slope_cm-1_per_GPa": 5.2, "kinetic_energy_and_motion": "Ga 79%, Co 21%"}, {"frequency_cm-1": 274, "symmetry": "B2g", "allowed_in": "Raman", "gruneisen_parameter": 1.39, "slope_cm-1_per_GPa": 4.2, "kinetic_energy_and_motion": "Co 82%, Ga 18%"}, {"frequency_cm-1": 293, "symmetry": "B2u", "allowed_in": "infrared", "gruneisen_parameter": 1.69, "slope_cm-1_per_GPa": 5.4, "kinetic_energy_and_motion": "Co 51%, Ga 49%"}, {"frequency_cm-1": 300, "symmetry": "B1g", "allowed_in": "Raman", "gruneisen_parameter": 1.81, "slope_cm-1_per_GPa": 5.9, "kinetic_energy_and_motion": "Ga 52%, Co 48%"}], "bulk_modulus_GPa": 91, "percent_change_of_axes_for_1_percent_of_volume": {"a": 0.49, "b": 0.29, "c": 0.22}}, "structure": {"cell": {"a": 9.813, "b": 8.093, "c": 4.949}, "sites": [["Ca", "4c", 0, 0.1635, 0.25], ["Co", "8e", 0.2862, 0, 0], ["Ga", "4c", 0, 0.5574, 0.25], ["Ga", "8g", 0.1922, 0.7724, 0.25]], "relaxed_in": "r²SCAN", "starting_structure": "a calculated one from the Materials Project"}, "ground_state": {"method": "r²SCAN", "program": "dft", "energy_above_hull_meV_per_atom": 25, "magnetic_order": "antiferromagnetic"}, "notes_on_the_results": {"notes": ["If it's really a metal, free electrons largely hide the infrared lines.", "A separate calculation of its harmonic spectrum, by frozen waves, found no imaginary mode at its own wavevectors."]}, "run_times": {"this_property": ["r²SCAN relaxation in a fixed cell, 8 runs (24 atoms, 240 k-points, spin-polarised): from 39 s (2 steps) to 92 s (4 steps) on 16 vCPUs (AMD EPYC), summing to 9.0 min.", "r²SCAN finite-difference Γ-point phonons with their ground state, 3 runs (24 atoms, 240 k-points, spin-polarised): 68 min to 3.6 h each on 16 vCPUs, summing to 7.8 h.", "Together these used 127 vCPU-hours."]}}